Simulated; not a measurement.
{"formula": "Co2NiPdN", "space_group": "P4/mmm", "property": "plasma frequency and Fermi velocity", "method": {"name": "r²SCAN", "program": "The DFT code and BoltzTraP2 26.3.1", "known_error": "In our tests on 28 metals, its plasma frequencies missed the measured ones by 13% in the median and were mostly too high, most of all in the magnets Fe and FeSn, at 1.7 and 2.6 times the measured."}, "notes": ["BoltzTraP2 interpolated the bands from 810 irreducible k-points. The sums over the Fermi surface are at 300 K, without spin–orbit coupling. The plasma frequency is Drude's, unscreened. All electrons are taken to have one mean free path λ, which isn't calculated. Correlations that make electrons heavier are left out.", "These are the figures of the magnetic order that is given, and can change much with that order.", "The remaining notes are on the crystal's structure and ground state.", "r²SCAN can give a metal moments that are too large, or that the real one lacks, and can choose the wrong order."], "structure": {"cell": {"a": 3.774, "c": 3.814}, "sites": [["Co", "2e", 0, 0.5, 0.5], ["Ni", "1a", 0, 0, 0], ["Pd", "1c", 0.5, 0.5, 0], ["N", "1b", 0, 0, 0.5]], "relaxed_in": "r²SCAN", "starting_structure": "a calculated one from the Alexandria database"}, "values": {"plasma_frequency_eV": 2.86, "rms_fermi_velocity_1e5_m_per_s": 2.23, "resistivity_times_mean_free_path_1e-16_ohm_m2": 16.5, "lowest_plasma_frequency_eV": 2.85, "highest_plasma_frequency_eV": 2.86, "resistivity_times_mean_free_path_along_best_axis_1e-16_ohm_m2": 16.1, "resistivity_times_mean_free_path_along_worst_axis_1e-16_ohm_m2": 16.8, "spin_polarisation_of_current_percent": 9}, "ground_state": {"method": "r²SCAN", "program": "dft", "energy_above_hull_meV_per_atom": 14, "magnetic_order": "ferromagnetic"}, "notes_on_the_results": {"notes": ["The plasma frequency is 2.86 eV in the ab plane and 2.85 along c, with a root mean square of 2.86.", "The resistivity times λ is 16.8 × 10⁻¹⁶ Ω m² in the ab plane and 16.1 along c, with a harmonic mean of 16.5.", "The mean plasma frequency is 2.11 eV for the majority spin and 1.93 eV for the minority spin, which add in squares. In these sums the two spins have 0.07 and 0.61 states per eV and atom, with root-mean-square velocities of 5.00 and 1.59 × 10⁵ m/s. With one relaxation time, the current's spin polarisation is 9%, in favour of the majority spin."]}, "run_times": {"this_property": ["r²SCAN single point with band energies (5 atoms, 1,458 k-points, bands at 135 k-points, spin-polarised): 23 s on 4 vCPUs (AMD EPYC).", "r²SCAN single point with band energies, 4 runs (5 atoms, 1,458 k-points, spin-polarised): from 12 s (bands at 320 k-points) to 15 s (bands at 810 k-points) on 16 vCPUs (AMD EPYC), summing to 55 s.", "BoltzTraP2, band interpolation and Boltzmann transport, 3 runs (5 atoms): from 8 s (11 bands, 135 irreducible k-points) to 15 s (13 bands, 810 irreducible k-points) on 4 vCPUs (AMD EPYC), summing to 31 s.", "Together these used 18 vCPU-minutes."]}}